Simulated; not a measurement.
{"formula": "YMo2Fe2", "space_group": "I4/mmm", "property": "altermagnetism and spin splitting", "method": {"name": "r²SCAN", "program": "dft", "known_error": "Its classing of a given order agreed with a second analysis for all 137 antiferromagnets in our tests, so it is as sure as the calculated order and structure."}, "notes": ["The remaining notes are on the crystal's structure and ground state.", "r²SCAN puts the magnetic metals Cr, Fe and Co too low in energy beside many of their compounds, so one that has been made can seem unstable, most of all where that element is among its competing phases.", "r²SCAN can give a metal moments that are too large, or that the real one lacks, and can choose the wrong order."], "values": {"is_altermagnet": false, "largest_spin_moment_within_a_sphere_μB": 1.2}, "structure": {"cell": {"a": 4.153, "c": 9.798}, "sites": [["Y", "2a", 0, 0, 0], ["Mo", "4d", 0, 0.5, 0.25], ["Fe", "4e", 0, 0, 0.3757]], "relaxed_in": "r²SCAN", "starting_structure": "a calculated one from the Alexandria database"}, "ground_state": {"method": "r²SCAN", "program": "dft", "energy_above_hull_meV_per_atom": 279, "magnetic_order": "antiferromagnetic"}, "notes_on_the_results": {"notes": ["In the calculated order, spins are opposed in all of the Fe–Fe pairs at 2.43 Å. The real crystal's pattern can be another.", "It isn't an altermagnet, since an inversion takes one spin's atoms to the other's, which makes the two spins' bands the same at every k-point. None of the orders that were searched is one."]}}